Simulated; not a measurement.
{"formula": "YBiO4", "space_group": "I4_1/a", "property": "spin–orbit splittings at the band edges", "method": {"name": "r²SCAN with spin–orbit coupling", "program": "dft", "known_error": "In our tests on 11 semiconductors with no atom heavier than tellurium, r²SCAN's split-off energies were typically 5% under the measured ones (in Carrier and Wei, arXiv:cond-mat/0403409), while its gaps are usually too narrow, and its spin splittings have had only one test against measurement (Sakano et al., arXiv:1205.3005)."}, "notes": ["The bands, and so the gap, were made self-consistent with spin–orbit coupling, with no atom moved.", "The crystal has an inversion, which with time reversal keeps every level twofold, so no band's spins are split.", "Coordinates of k are in the reciprocal axes of the conventional cell.", "The remaining notes are on the crystal's structure and ground state.", "The gap in r²SCAN is typically 20 to 30% too narrow, by our tests."], "caution": "The crystal's structure or ground state is in some doubt; see the notes after the results.", "structure": {"origin_choice": 2, "cell": {"a": 5.327, "c": 11.164}, "sites": [["Y", "4a", 0, 0.25, 0.125], ["Bi", "4b", 0, 0.25, 0.625], ["O", "16f", 0.1994, 0.0063, 0.2799]], "relaxed_in": "r²SCAN", "starting_structure": "a calculated one from the Alexandria database"}, "values": {"r²SCAN_gap_without_the_coupling_eV": 1.43, "r²SCAN_gap_with_the_coupling_eV": 1.46, "valence_top_at": "zone-boundary point k = (0, 0, 1)", "conduction_bottom_at": "Γ", "valence_spin_splitting_meV": 0, "valence_spin_splitting_coefficient_α_eV_Å": 0, "conduction_spin_splitting_meV": 0, "conduction_spin_splitting_coefficient_α_eV_Å": 0}, "ground_state": {"method": "r²SCAN", "program": "dft", "energy_above_hull_meV_per_atom": 8, "magnetic_order": "none"}, "notes_on_the_results": {"notes": ["Without the coupling, neither edge is a threefold level that lies clear of the other bands, so no split-off energy is given.", "The remaining notes are on the crystal's structure and ground state.", "The crystal lies 8 meV per atom above another structure of this formula, one built by analogy with a form of YTaO₄, in space group P2/c."]}, "run_times": {"this_property": ["r²SCAN+SOC single point with band energies (12 atoms, 75 k-points, with a search for the band edges over many further k-points): 11 s on 16 vCPUs (AMD EPYC)."]}}